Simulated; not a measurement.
{"formula": "Tl3SbS4", "space_group": "P-1", "property": "spontaneous polarisation and its reversal", "method": {"name": "the symmetry of the structure as r²SCAN+rVV10 relaxed it, within 0.03 Å", "program": "dft", "known_error": "A shallow polar well can be lost in this method, as that of SbSI, a real ferroelectric, was in our tests."}, "notes": ["The values leave out spin–orbit coupling.", "The remaining notes are on the crystal's structure and ground state.", "A measured crystal that otherwise matches it is reported with a distortion to a lower symmetry, which the calculated one lacks.", "The gap in r²SCAN+rVV10 is typically 20 to 30% too narrow, by our tests."], "values": {"spontaneous_polarisation_μC_per_cm2": 0}, "structure": {"cell": {"a": 6.261, "b": 6.353, "c": 11.623, "alpha": 94.55, "beta": 98.6, "gamma": 103.88}, "sites": [["Tl", "2i", 0.0409, 0.0566, 0.2875], ["Tl", "2i", 0.2281, 0.7766, 0.006], ["Tl", "2i", 0.291, 0.7611, 0.4867], ["Sb", "2i", 0.442, 0.4784, 0.7567], ["S", "2i", 0.1866, 0.5456, 0.2289], ["S", "2i", 0.2444, 0.3135, 0.5683], ["S", "2i", 0.2816, 0.2978, 0.9037], ["S", "2i", 0.4433, 0.8485, 0.7732]], "relaxed_in": "r²SCAN+rVV10", "starting_structure": "a measured one from the Crystallography Open Database"}, "ground_state": {"method": "r²SCAN+rVV10", "program": "dft", "energy_above_hull_meV_per_atom": 0, "magnetic_order": "none"}, "notes_on_the_results": {"notes": ["The polar starting structure relaxes into one that isn't polar, and so has nothing to reverse.", "The remaining notes are on the crystal's structure and ground state.", "The crystal's relaxation began in space group P1 with 16 atoms in the primitive cell, and ended within 0.03 Å of the higher symmetry of space group P-1."]}}